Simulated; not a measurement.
{"formula": "Gd2Be2GeO7", "space_group": "P-42_1m", "property": "altermagnetism and spin splitting", "method": {"name": "r²SCAN", "program": "dft", "known_error": "Its classing of a given order agreed with a second analysis for all 137 antiferromagnets in our tests, and r²SCAN overstated the largest splitting by 40% in the one metal that we set against photoemission (Yang et al., arXiv:2405.12575)."}, "notes": ["These values belong to the calculated collinear order, which may well not be the real one, and another order would have others.", "A mean splitting is over a k-mesh with points where symmetry allows no splitting, which in our tests made it typically 5% too low, and can hide most of a small one.", "The remaining notes are on the crystal's structure and ground state.", "The gap in r²SCAN is typically 20 to 30% too narrow, by our tests.", "r²SCAN can choose the wrong magnetic order, or give one to a crystal that really has none."], "caution": "Some of these results are doubtful; see the notes after them.", "structure": {"cell": {"a": 7.464, "c": 4.826}, "sites": [["Gd", "4e", 0.1588, 0.6588, 0.4957], ["Be", "4e", 0.3653, 0.8653, 0.0451], ["Ge", "2a", 0, 0, 0], ["O", "2c", 0, 0.5, 0.8203], ["O", "4e", 0.3577, 0.8577, 0.7181], ["O", "8f", 0.08, 0.1719, 0.7889]], "relaxed_in": "r²SCAN", "starting_structure": "a measured one from the Crystallography Open Database"}, "values": {"is_altermagnet": true, "largest_spin_moment_within_a_sphere_μB": 6.87, "wave_type": "d", "mean_splitting_in_the_top_1_eV_of_filled_states_eV": 0.009, "mean_splitting_in_the_bottom_1_eV_of_empty_states_eV": 0.002, "largest_splitting_in_those_filled_states_eV": 0.07, "is_clearly_below_other_sorts_of_order": false, "best_other_order_less_best_altermagnet_meV_per_magnetic_atom": 0.0}, "ground_state": {"method": "r²SCAN", "program": "dft", "energy_above_hull_meV_per_atom": 0, "magnetic_order": "antiferromagnetic", "kind_of_order_is_decided_in_this_method": false}, "notes_on_the_results": {"notes": ["In the calculated order, spins are opposed in all of the Gd–Gd pairs at 3.35 Å and in half at 3.97 Å. The real crystal's pattern can be another.", "It is an altermagnet, of d-wave type. No translation or inversion takes one spin's atoms to the other's, but a twofold rotation does. So the two spins' bands are split, with a sign that changes across two surfaces through Γ. Of the orders that were searched, the best that isn't an altermagnet lies within 0.5 meV per Gd of it, which is too close to rank. That compares the best order of each sort on the structure and k-points of the search's rougher runs, and so leaves out what each gains by relaxing. An order that alternates from cell to cell is no altermagnet. For each of the 7 distinct ways to double the cell, the one that is most like this order was also run, with no atom moved from this order's own relaxed structure. The lowest of those, which alternates across the (001) planes, lies within 0.5 meV per Gd of it, which is too close to rank. The energy that is given for the best other order counts the lowest of the doubled cells too.", "The splittings leave out spin–orbit coupling, and are between each band and the same band of the other spin at its k-point. The largest splitting found in the top 1 eV of the filled states is 0.070 eV, between −0.61 and −0.54 eV from the valence top, at a point near k = (0.25, 0, 0.17). Bands are paired in order of energy, which understates a splitting where they cross. Here k is in the reciprocal axes of the conventional cell.", "The remaining notes are on the crystal's structure and ground state.", "The magnetic order is undecided, since the lowest states are too close to rank with confidence."]}, "run_times": {"this_property": ["r²SCAN single point, 8 runs (spin-polarised): from 16 s to 53 s (both of those: 48 atoms, 32 k-points) on 16 vCPUs (AMD EPYC), summing to 4.4 min."]}}